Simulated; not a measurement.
{"material": "amorphous Sb₂₄S₂₈Te₂₆Se₂₂", "nominal_atomic_percent": {"S": 28.0, "Sb": 24.0, "Se": 22.0, "Te": 26.0}, "how_its_cells_were_made": "A learned potential (a NEP) cooled 6 melts of about 100 atoms (starting temperature 1200 K) at 0.7 K/ps, under 0.3 GPa, and another, PET-MAD, annealed them. VASP, in r²SCAN+rVV10 without spin, then relaxed each glass's atoms and volume at 0 K. The melts were cooled under a load, which was chosen to bring six trial glasses near their measured densities. So fast a quench leaves more disorder than a real glass has, and the composition may really crystallise or unmix.", "cell": "Number 5 of 6. One cell's values scatter about the glass's.", "atoms_in_the_cell": {"S": 28, "Sb": 24, "Se": 22, "Te": 26}, "structure": {"method": "A learned potential's quench, last relaxed in r²SCAN+rVV10 by our DFT code.", "cubic_cell_side_angstrom": 14.548, "positions_angstrom": {"S": [[1.58, 6.77, 11.57], [11.66, 1.29, 6.65], [7.44, 14.49, 2.86], [6.78, 10.29, 13.21], [1.24, 7.9, 4.75], [10.55, 9.34, 14.33], [10.57, 13.53, 3.99], [1.45, 1.12, 14.35], [10.0, 2.75, 11.29], [6.03, 1.25, 5.71], [10.72, 12.54, 7.15], [9.23, 5.88, 10.24], [1.47, 9.37, 1.58], [7.69, 11.91, 5.7], [8.09, 7.28, 13.0], [9.45, 5.94, 6.68], [7.32, 5.03, 1.26], [7.03, 8.36, 5.45], [12.99, 14.19, 1.23], [10.48, 6.59, 1.89], [6.28, 4.83, 5.14], [9.73, 10.05, 3.46], [12.16, 12.05, 13.07], [2.89, 4.07, 12.94], [8.58, 0.12, 9.04], [6.39, 4.2, 12.47], [0.13, 7.67, 8.25], [2.94, 11.28, 4.26]], "Sb": [[8.15, 6.35, 4.61], [7.35, 1.78, 10.48], [9.06, 9.83, 5.85], [1.78, 10.32, 7.41], [3.35, 1.68, 12.94], [6.81, 2.75, 3.77], [14.08, 8.83, 3.22], [9.77, 0.75, 2.36], [11.71, 11.27, 0.83], [5.05, 4.71, 0.09], [13.82, 13.88, 13.42], [8.39, 12.09, 3.26], [2.68, 1.35, 2.15], [14.06, 8.84, 10.32], [1.18, 12.2, 2.81], [4.83, 12.76, 3.71], [12.82, 13.78, 7.26], [11.73, 5.68, 4.0], [9.61, 14.53, 6.12], [10.76, 1.24, 13.08], [7.22, 8.5, 0.39], [12.38, 6.96, 7.56], [1.04, 5.46, 4.63], [8.49, 4.92, 13.64]], "Se": [[4.05, 8.88, 10.39], [4.64, 7.96, 0.41], [9.45, 12.62, 0.84], [5.0, 2.1, 0.55], [13.39, 4.87, 6.33], [13.93, 11.13, 4.42], [3.7, 13.58, 1.5], [7.9, 3.11, 8.21], [11.74, 7.57, 0.36], [1.26, 12.17, 13.7], [12.79, 13.92, 9.88], [6.21, 10.98, 2.35], [11.96, 8.07, 5.17], [9.35, 2.72, 4.24], [8.46, 1.65, 14.25], [3.33, 5.14, 2.67], [0.81, 1.96, 11.1], [1.23, 10.79, 9.89], [0.9, 0.09, 4.03], [13.9, 5.44, 2.58], [8.7, 12.62, 9.88], [3.39, 12.43, 7.49]], "Te": [[13.26, 1.97, 1.95], [5.45, 12.09, 8.92], [9.09, 12.89, 12.39], [6.81, 14.4, 13.08], [2.01, 2.59, 7.15], [5.35, 6.79, 11.18], [4.37, 10.46, 13.14], [0.5, 3.75, 9.21], [0.32, 9.84, 14.07], [3.32, 0.7, 5.02], [12.19, 5.85, 11.16], [7.79, 9.23, 9.01], [7.82, 6.34, 8.52], [5.46, 2.98, 7.4], [4.6, 1.48, 9.55], [11.89, 10.02, 8.9], [3.21, 5.84, 7.49], [14.45, 5.47, 12.72], [3.13, 5.06, 10.43], [9.85, 9.39, 10.7], [4.59, 7.3, 2.91], [11.98, 3.37, 9.95], [4.6, 12.74, 11.48], [4.1, 8.51, 7.77], [0.76, 14.21, 10.05], [11.81, 3.45, 0.07]]}}, "density": {"method": "The volume that VASP's r²SCAN+rVV10 gave after the learned potential's quench.", "known_error": "It was about 4% under the measured density in 32 chalcogenide glasses and films.", "g_per_cm3": 4.79}, "thermal_conductivity": {"method": "Calculated by the harmonic theory of Allen and Feldman, in r²SCAN+rVV10 without spin, by our plane-wave PAW DFT code. That relaxed the cell's atoms again at its volume, to 0.003 eV/Å, and found its force constants by perturbation theory, at 300 eV and Γ. They were interpolated to 4×4×4 wavevectors. The long-ranged forces of the Born charges are left out in this cell, where the filled and empty levels at that k-point, which may be a defect's, lie within 0.5 eV, and the levels there are smeared by 0.05 eV. A mode's diffusivity sums its couplings to the others by the heat flux, and we gave that sum's delta function a Gaussian's standard deviation of 0.36 meV, which is four spacings of the lower half of the modes. The modes have Bose–Einstein statistics, and the structure is frozen at every temperature. Anharmonicity, the long free paths of sound waves, any electrons' heat and a film's interfaces are left out.", "known_error": "It usually reads low, and it failed its check on changes. For about 35 chalcogenide glasses and films at room temperature, it gave a median of about 0.75 of the measured value, and 0.6 to 1.15 for eight in ten. Most bulk selenides read about 0.7, as did Ge₂Sb₂Te₅, the best-measured film, while one laboratory's films and two Te-rich glasses mostly read high. It followed the changes among bulk Ge–Ga–Se glasses, but among like tellurides it did worse than assuming none. Other temperatures are unchecked, and many such glasses soften or crystallise below 600 K.", "cautions": ["Some of these results are doubtful; see the notes after them."], "at_300_k_w_per_m_k": 0.141, "along_x_y_and_z_at_300_k_w_per_m_k": [0.145, 0.143, 0.135], "by_temperature_w_per_m_k": {"100 K": 0.128, "150 K": 0.135, "200 K": 0.138, "250 K": 0.14, "300 K": 0.141, "400 K": 0.142, "500 K": 0.142, "600 K": 0.142}, "notes_on_the_results": {"cautions": ["In this cell, some interpolated modes away from Γ are imaginary, and are left out."]}}, "run_times": ["r²SCAN+rVV10 relaxation, perturbation theory and Allen–Feldman sums in our DFT code (100 atoms): 927 s on 16 vCPUs (AMD EPYC)."]}